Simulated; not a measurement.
{"formula": "Y4GePSe2", "space_group": "P2/m", "property": "relaxed structure and formation energy", "method": {"name": "r²SCAN", "program": "dft", "known_error": "On compounds other than oxides and halides in our tests, it missed measured formation enthalpies by 0.06 eV per atom and volumes by 1.6% on average. Its competing phases and elements may have used any of our builds. Put on one zero, their energies agreed within 0.13 meV per atom in nine of ten, but about one magnetic run in fifty ended in another state."}, "notes": ["A learned potential took the relaxation's first steps, and DFT finished it. No distortion of lower symmetry was looked for, except any that an order of spins or orbitals brings, so the crystal may be unstable against one.", "The hull is built from a list of measured and predicted phases of these elements, in the same method. Most of those were relaxed by a learned potential and then loosely by DFT, which in a few left the potential's cell as it was.", "In our tests the cohesive energies of 22 transition metals missed by 0.4 eV per atom on average, and a compound carries its elements' errors in proportion.", "The states at the Fermi level are averaged over about 0.1 eV.", "A label such as Y1 counts that element's sites, in the structure's order.", "The formation energy is relative to hcp Y (ferromagnetic in r²SCAN, unlike the real metal; the moments lower that metal by about 40 meV per Y atom), diamond Ge, black P (measured enthalpies usually start from red P or else from white P, which lies higher) and trigonal Se.", "Our list of phases has no other structure of this formula, so none was compared."], "values": {"formation_energy_eV_per_atom": -1.849, "energy_above_hull_meV_per_atom": 0, "cohesive_energy_eV_per_atom": 5.45, "band_gap_eV": 0.0, "states_at_fermi_level_per_eV_per_atom": 0.22, "unenhanced_sommerfeld_coefficient_mJ_per_K2_per_mol_of_atoms": 0.52, "density_g_per_cm3": 5.28, "volume_Å3_per_atom": 24.25, "magnetic_order": "none", "dimensions_of_bonding": 3, "is_polar": false, "nearest_neighbours_Å": {"Y–P": 2.82, "Y–Ge": 2.83, "Y–Se": 2.96}, "neighbours": {"Y1": "2 P at 2.82 Å, 1 Ge at 2.83 Å and 3 Se at 2.97 Å", "Y2": "1 P at 2.83 Å, 2 Ge at 2.84 Å and 3 Se at 2.96 Å [YPSe₃, with angles of 87, 90 and 177°]", "Ge": "6 Y (2 at 2.83 and 4 at 2.84 Å) [octahedron]", "P": "6 Y (4 at 2.82 and 2 at 2.83 Å)", "Se1": "6 Y (2 at 2.96 and 4 at 2.97 Å)", "Se2": "6 Y (4 at 2.96 and 2 at 2.97 Å)"}, "shortest_distances_of_other_pairs_Å": {"Y–Y": 3.9}, "lowest_mixture_of_other_formulas": [{"formula": "Y6Ge2PSe3", "space_group": "C2/m", "share_of_atoms": 0.5, "formation_energy_eV_per_atom": -1.78, "structure_is_from": "Alexandria"}, {"formula": "Y3GeSe2", "space_group": "Immm", "share_of_atoms": 0.25, "formation_energy_eV_per_atom": -1.82, "structure_is_from": "OQMD"}, {"formula": "Y3P2Se", "space_group": "P-3m1", "share_of_atoms": 0.25, "formation_energy_eV_per_atom": -2.01, "structure_is_from": "OQMD"}], "energy_above_that_mixture_meV_per_atom": -2}, "structure": {"cell": {"a": 7.068, "b": 4.082, "c": 7.126, "beta": 109.32}, "sites": [["Y", "2m", 0.257, 0, 0.7687], ["Y", "2n", 0.2456, 0.5, 0.2342], ["Ge", "1a", 0, 0, 0], ["P", "1e", 0.5, 0.5, 0], ["Se", "1f", 0, 0.5, 0.5], ["Se", "1g", 0.5, 0, 0.5]], "relaxed_in": "r²SCAN", "before_relaxation": {"source": "a calculated one from the Alexandria database", "space_group": "P2/m", "cell": {"a": 7.079, "b": 4.091, "c": 7.13, "beta": 109.3}, "sites": [["Y", "2m", 0.2577, 0, 0.7683], ["Y", "2n", 0.2466, 0.5, 0.2351], ["Ge", "1a", 0, 0, 0], ["P", "1e", 0.5, 0.5, 0], ["Se", "1f", 0, 0.5, 0.5], ["Se", "1g", 0.5, 0, 0.5]]}}, "notes_on_the_results": {"notes": ["Through its 2 P and 3 Se, Y1 shares edges with 8 Y, and corners with 9 Y (Y–P/Se–Y 87 to 180°). Through its 1 P and 3 Se, Y2 shares edges with 5 Y, and corners with 10 Y (Y–P/Se–Y 87 to 180°). That count leaves out Ge.", "The relaxed crystal is itself among the listed phases, one from Alexandria.", "No lower state came from starting with parallel spins."]}, "run_times": {"relaxation_and_ground_state": ["The learned potential PET-MAD, first guess at the structure, which DFT may not use (8 atoms): 12 s on 4 vCPUs (AMD EPYC).", "r²SCAN single point, 4 runs (8 atoms): from 12 s (168 k-points, light settings) to 22 s (168 k-points, spin-polarised, light settings) on 4 vCPUs (AMD EPYC), summing to 68 s.", "r²SCAN single point (8 atoms, 432 k-points): 10 s on 16 vCPUs (AMD EPYC).", "r²SCAN relaxation, 2 runs (8 atoms, 4 steps): 14 s (224 k-points) and 16 s (432 k-points) on 16 vCPUs (AMD EPYC).", "r²SCAN single point with band energies (8 atoms, 240 k-points, bands at 324 k-points): 12 s on 16 vCPUs (AMD EPYC).", "Together these used 19 vCPU-minutes."]}}